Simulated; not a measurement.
{"material": "amorphous Hf₅₇Zr₂₃Ta₁₅Si₅ oxide", "nominal_atomic_percent": {"Hf": 18.54, "O": 67.48, "Si": 1.63, "Ta": 4.88, "Zr": 7.48}, "how_its_cells_were_made": "The learned potential PET-MAD-S 1.6 cooled 6 melts of about 100 atoms (starting temperature 4000 to 4400 K) at 88 to 96 K/ps, with its pressure corrected to DFT's, to 45% of their starting temperature, and then to 300 K in a few ps. VASP, in r²SCAN+rVV10 without spin, then relaxed each glass's atoms and volume at 0 K. Springs kept the hot anions from pairing. So fast a quench leaves more disorder than a real glass has, and the composition may really crystallise or unmix.", "cell": "Number 4 of 6. One cell's values scatter about the glass's.", "atoms_in_the_cell": {"Hf": 18, "O": 67, "Si": 1, "Ta": 6, "Zr": 7}, "structure": {"method": "A learned potential's quench, last relaxed in r²SCAN+rVV10 by our DFT code.", "cubic_cell_side_angstrom": 10.704, "positions_angstrom": {"Hf": [[10.48, 7.17, 4.7], [6.4, 4.31, 10.0], [3.36, 6.24, 5.31], [3.08, 6.17, 9.66], [1.25, 6.07, 1.83], [6.38, 10.66, 9.33], [4.59, 4.42, 7.31], [0.82, 1.79, 7.55], [5.35, 2.1, 1.69], [0.69, 4.04, 4.52], [4.18, 9.33, 1.43], [3.77, 2.2, 5.11], [8.22, 4.65, 6.76], [9.97, 4.71, 10.07], [0.07, 9.38, 7.27], [0.67, 5.55, 7.35], [8.34, 0.69, 6.81], [6.57, 6.42, 4.59]], "O": [[2.93, 8.13, 5.97], [3.3, 2.06, 0.73], [6.33, 8.53, 5.2], [7.53, 5.86, 10.6], [10.13, 6.1, 0.77], [4.41, 0.11, 8.8], [7.77, 0.52, 4.88], [0.76, 3.91, 0.64], [10.63, 1.11, 0.4], [8.51, 7.09, 4.18], [6.55, 4.18, 7.97], [1.14, 5.46, 9.32], [4.21, 4.03, 9.32], [5.7, 9.5, 0.14], [2.92, 8.2, 8.99], [2.27, 4.86, 3.23], [8.76, 9.31, 6.94], [1.8, 10.57, 7.33], [7.67, 1.39, 8.68], [3.01, 5.35, 0.84], [8.37, 2.67, 6.43], [0.38, 9.15, 5.09], [6.85, 5.83, 2.66], [3.89, 10.62, 5.42], [2.53, 9.87, 0.37], [5.73, 1.79, 10.34], [4.12, 8.89, 3.35], [1.7, 0.05, 3.29], [7.15, 9.7, 2.85], [7.56, 6.65, 6.65], [5.29, 6.2, 9.5], [9.98, 0.55, 8.33], [4.61, 6.37, 3.77], [4.27, 3.07, 3.14], [1.71, 2.06, 5.07], [1.59, 7.5, 3.34], [1.02, 2.36, 2.7], [9.86, 5.18, 5.66], [7.8, 8.06, 0.99], [7.13, 4.45, 4.98], [7.17, 2.24, 2.44], [4.0, 2.39, 7.21], [1.38, 5.85, 5.39], [9.45, 5.31, 8.27], [10.31, 2.88, 8.97], [0.84, 3.63, 6.71], [8.35, 3.32, 10.46], [0.03, 7.41, 6.86], [6.52, 10.44, 7.21], [5.17, 6.01, 6.18], [9.63, 0.32, 2.85], [3.61, 4.16, 5.49], [4.83, 7.41, 1.04], [5.48, 4.08, 1.03], [0.47, 9.03, 9.27], [1.86, 1.89, 9.31], [8.22, 0.05, 0.14], [5.69, 1.71, 4.8], [5.16, 8.3, 7.61], [2.94, 5.69, 7.57], [1.83, 7.43, 0.34], [10.45, 5.55, 3.2], [7.18, 8.58, 9.08], [10.37, 0.72, 5.97], [9.8, 8.35, 2.41], [4.93, 0.29, 2.41], [9.82, 2.7, 4.19]], "Si": [[1.81, 8.77, 10.1]], "Ta": [[8.64, 9.74, 1.84], [9.17, 1.59, 9.89], [6.34, 7.52, 10.52], [1.38, 2.21, 0.89], [6.96, 8.4, 7.06], [0.22, 0.97, 4.06]], "Zr": [[4.25, 4.97, 2.37], [3.68, 9.57, 7.29], [5.83, 10.38, 4.3], [2.36, 9.18, 4.27], [7.67, 2.53, 4.31], [8.64, 6.55, 2.14], [3.82, 2.0, 9.34]]}}, "density": {"method": "The volume that VASP's r²SCAN+rVV10 gave after the learned potential's quench.", "known_error": "It was 4% from the measured density (root mean square) in 45 oxide glasses and dense films.", "g_per_cm3": 8.17}, "thermal_conductivity": {"method": "Calculated by the harmonic theory of Allen and Feldman, in r²SCAN+rVV10 without spin, by our plane-wave PAW DFT code. That relaxed the cell's atoms again at its volume, to 0.003 eV/Å, and found its force constants by perturbation theory, at 500 eV and Γ. They were interpolated to 4×4×4 wavevectors, with the long-ranged forces of the Born charges. A mode's diffusivity sums its couplings to the others by the heat flux, and we gave that sum's delta function a Gaussian's standard deviation of 1.2 meV, which is four spacings of the lower half of the modes. The modes have Bose–Einstein statistics, and the structure is frozen at every temperature. Anharmonicity, the long free paths of sound waves, any electrons' heat and a film's interfaces are left out.", "known_error": "It usually reads low, and it failed its check on films. For about 55 bulk oxide glasses at room temperature, it gave a median 0.8 of the measured value, and 0.65 to 1.1 for eight in ten. About a quarter of those were measured as diffusivities, which we multiplied by our own heat capacities. For 19 oxide and nitride films the median was 0.8 too, but that range was 0.5 to 1.6, and it predicted the changes between one laboratory's films no better than assuming none. In–Zn and In–Ga–Zn oxides read 0.45 to 0.75, and no oxide of Hf or Zr could be checked. Other temperatures are nearly unchecked, and the cold values can be much lower still, as Si₃N₄'s was at 100 K.", "cautions": ["Some of these results are doubtful; see the notes after them."], "at_300_k_w_per_m_k": 0.837, "along_x_y_and_z_at_300_k_w_per_m_k": [0.826, 0.843, 0.842], "by_temperature_w_per_m_k": {"100 K": 0.401, "150 K": 0.559, "200 K": 0.681, "250 K": 0.771, "300 K": 0.837, "400 K": 0.921, "500 K": 0.968, "600 K": 0.997}, "notes_on_the_results": {"cautions": ["In this cell, some interpolated modes away from Γ are imaginary, and are left out."]}}, "dielectric_response": {"method": "Perturbation theory in r²SCAN+rVV10 by our DFT code, on a shifted 2×2×2 mesh, with the ions' part from the harmonic modes at Γ. One soft mode can dominate that part in a cell.", "known_error": "These weren't themselves checked against measurements. In 356 oxide cells both constants were a median 2% above those of a method in VASP, whose static constant erred by about 25% against measured oxides. That one was 1.6 to 1.8 times too high for five of nine films with much La or Zr, and only 0.4 to 0.6 of the four highest measured constants, those of Nb₂O₅, SrTa₂O₆, LaLuO₃ and a bismuth borate.", "electronic_dielectric_constant": 4.47, "static_dielectric_constant": 21.8, "mean_born_charges_e": {"Hf": 5.11, "O": -2.52, "Si": 3.41, "Ta": 6.13, "Zr": 5.21}}, "run_times": ["r²SCAN+rVV10 relaxation, perturbation theory with a field and Allen–Feldman sums in our DFT code (99 atoms): 722 s on 16 vCPUs (AMD EPYC)."]}